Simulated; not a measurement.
{"series": "Ions by the loss of Br from SiHₙBr, in the gas", "what_changes": "the number of H ligands, n", "about": "These values are gathered from the members' own records, and the series may have further members that aren't given here. A pair of members is compared in the methods that have both. The methods disagree on it if two put it in opposite orders, each by more than any stated margin, and it's otherwise too close to tell if one is within that margin. Signs are counted likewise. A percentage is null where the mean size is within the margin. Agreement between methods doesn't show that they're right.", "quantities": [{"quantity": "the threshold at 0 K of dissociative attachment, with the electron on what is lost, in eV", "methods_and_checks": ["A threshold is the least energy that an electron has to bring for the parts at rest, with no barrier or resonance calculated, and a negative one means that the step gives out energy. Single points in PySCF, in a triple-zeta basis with diffuse functions (quadruple zeta for CCSD(T)), on ωB97X-D3(BJ) structures, with a shared spin–orbit shift and, unless the value is vertical, zero-point energy. A member may never have been made. Each ion has the lowest form that any start reached. Other isomers weren't searched for, and may lie lower. Thresholds of attachment aren't checked against measurements."], "members": [{"member": "e⁻ + SiBr → Si + Br⁻", "ωB97M-V": 0.5, "PBE0-D3(BJ)": 0.54, "r²SCAN-D4": 0.52, "B2GP-PLYP-D3(BJ)": 0.47, "CCSD(T)": 0.41}, {"member": "e⁻ + SiHBr → SiH + Br⁻", "ωB97M-V": 0.52, "PBE0-D3(BJ)": 0.49, "r²SCAN-D4": 0.45, "B2GP-PLYP-D3(BJ)": 0.46, "CCSD(T)": 0.43}, {"member": "e⁻ + SiH2Br → SiH2 + Br⁻", "ωB97M-V": -0.39, "PBE0-D3(BJ)": -0.03, "r²SCAN-D4": 0.07, "B2GP-PLYP-D3(BJ)": -0.18, "CCSD(T)": -0.33}, {"member": "e⁻ + SiH3Br → SiH3 + Br⁻", "ωB97M-V": 0.67, "PBE0-D3(BJ)": 0.59, "r²SCAN-D4": 0.51, "B2GP-PLYP-D3(BJ)": 0.63, "CCSD(T)": 0.61}], "agreement": {"margin": 0.05, "all methods": {"on_each_member's_sign": {"agree": 3, "disagree": 1}, "on_each_pair's_order": {"agree": 4, "disagree": 0, "too_close_to_tell": 2}}, "PBE0-D3(BJ) against ωB97M-V": {"on_each_member's_sign": {"agree": 3, "disagree": 0, "too_close_to_tell": 1}, "on_each_pair's_order": {"agree": 4, "disagree": 0, "too_close_to_tell": 2}, "mean_difference": 0.0725, "mean_absolute_difference_as_percent_of_the_mean_size": 24.5, "mean_absolute_difference_in_changes_between_members_as_percent_of_their_mean_size": 43.4}, "r²SCAN-D4 against ωB97M-V": {"on_each_member's_sign": {"agree": 3, "disagree": 1}, "on_each_pair's_order": {"agree": 4, "disagree": 0, "too_close_to_tell": 2}, "mean_difference": 0.0625, "mean_absolute_difference_as_percent_of_the_mean_size": 34.1, "mean_absolute_difference_in_changes_between_members_as_percent_of_their_mean_size": 60.9}, "B2GP-PLYP-D3(BJ) against ωB97M-V": {"on_each_member's_sign": {"agree": 4, "disagree": 0}, "on_each_pair's_order": {"agree": 5, "disagree": 0, "too_close_to_tell": 1}, "mean_difference": 0.02, "mean_absolute_difference_as_percent_of_the_mean_size": 16.3, "mean_absolute_difference_in_changes_between_members_as_percent_of_their_mean_size": 25.6}, "CCSD(T) against ωB97M-V": {"on_each_member's_sign": {"agree": 4, "disagree": 0}, "on_each_pair's_order": {"agree": 5, "disagree": 0, "too_close_to_tell": 1}, "mean_difference": -0.045, "mean_absolute_difference_as_percent_of_the_mean_size": 14.4, "mean_absolute_difference_in_changes_between_members_as_percent_of_their_mean_size": 15.0}}}, {"quantity": "the threshold at 0 K of dissociative ionisation, in eV", "methods_and_checks": ["A threshold is the least energy that an electron has to bring for the parts at rest, with no barrier or resonance calculated, and a negative one means that the step gives out energy. Single points in PySCF, in a triple-zeta basis with diffuse functions (quadruple zeta for CCSD(T)), on ωB97X-D3(BJ) structures, with a shared spin–orbit shift and, unless the value is vertical, zero-point energy. A member may never have been made. Each ion has the lowest form that any start reached. Other isomers weren't searched for, and may lie lower. The check that follows covers only the members that are marked as within it. On 16 measured thresholds of dissociative ionisation (of halomethanes, three hydrides and three carbonyls), ωB97M-V is off by a mean of 0.25 eV (2.1%), which passes the limit of 3% that was set beforehand, as do its trends."], "members": [{"member": "e⁻ + SiBr → Si⁺ + Br + 2 e⁻", "ωB97M-V": 11.62, "PBE0-D3(BJ)": 12.0, "r²SCAN-D4": 12.14, "B2GP-PLYP-D3(BJ)": 11.7, "CCSD(T)": 11.78}, {"member": "e⁻ + SiHBr → SiH⁺ + Br + 2 e⁻", "ωB97M-V": 11.48, "PBE0-D3(BJ)": 11.83, "r²SCAN-D4": 11.98, "B2GP-PLYP-D3(BJ)": 11.56, "CCSD(T)": 11.61}, {"member": "e⁻ + SiH2Br → SiH2⁺ + Br + 2 e⁻", "ωB97M-V": 11.89, "PBE0-D3(BJ)": 12.16, "r²SCAN-D4": 12.27, "B2GP-PLYP-D3(BJ)": 11.95, "CCSD(T)": 12.03}, {"member": "e⁻ + SiH3Br → SiH3⁺ + Br + 2 e⁻", "ωB97M-V": 11.88, "PBE0-D3(BJ)": 12.08, "r²SCAN-D4": 12.18, "B2GP-PLYP-D3(BJ)": 11.88, "CCSD(T)": 11.97}], "agreement": {"margin": 0.05, "all methods": {"on_each_member's_sign": {"agree": 4, "disagree": 0}, "on_each_pair's_order": {"agree": 4, "disagree": 0, "too_close_to_tell": 2}}, "PBE0-D3(BJ) against ωB97M-V": {"on_each_member's_sign": {"agree": 4, "disagree": 0}, "on_each_pair's_order": {"agree": 5, "disagree": 0, "too_close_to_tell": 1}, "mean_difference": 0.3, "mean_absolute_difference_as_percent_of_the_mean_size": 2.6, "mean_absolute_difference_in_changes_between_members_as_percent_of_their_mean_size": 41.6}, "r²SCAN-D4 against ωB97M-V": {"on_each_member's_sign": {"agree": 4, "disagree": 0}, "on_each_pair's_order": {"agree": 4, "disagree": 0, "too_close_to_tell": 2}, "mean_difference": 0.425, "mean_absolute_difference_as_percent_of_the_mean_size": 3.6, "mean_absolute_difference_in_changes_between_members_as_percent_of_their_mean_size": 52.3}, "B2GP-PLYP-D3(BJ) against ωB97M-V": {"on_each_member's_sign": {"agree": 4, "disagree": 0}, "on_each_pair's_order": {"agree": 5, "disagree": 0, "too_close_to_tell": 1}, "mean_difference": 0.055, "mean_absolute_difference_as_percent_of_the_mean_size": 0.5, "mean_absolute_difference_in_changes_between_members_as_percent_of_their_mean_size": 17.4}, "CCSD(T) against ωB97M-V": {"on_each_member's_sign": {"agree": 4, "disagree": 0}, "on_each_pair's_order": {"agree": 5, "disagree": 0, "too_close_to_tell": 1}, "mean_difference": 0.13, "mean_absolute_difference_as_percent_of_the_mean_size": 1.1, "mean_absolute_difference_in_changes_between_members_as_percent_of_their_mean_size": 14.8}}}, {"quantity": "the threshold at 0 K of dissociative attachment, with the electron on what remains, in eV", "methods_and_checks": ["A threshold is the least energy that an electron has to bring for the parts at rest, with no barrier or resonance calculated, and a negative one means that the step gives out energy. Single points in PySCF, in a triple-zeta basis with diffuse functions (quadruple zeta for CCSD(T)), on ωB97X-D3(BJ) structures, with a shared spin–orbit shift and, unless the value is vertical, zero-point energy. A member may never have been made. Each ion has the lowest form that any start reached. Other isomers weren't searched for, and may lie lower. Thresholds of attachment aren't checked against measurements."], "members": [{"member": "e⁻ + SiBr → Si⁻ + Br", "ωB97M-V": 2.45, "PBE0-D3(BJ)": 2.36, "r²SCAN-D4": 2.32, "B2GP-PLYP-D3(BJ)": 2.45, "CCSD(T)": 2.26}, {"member": "e⁻ + SiHBr → SiH⁻ + Br", "ωB97M-V": 2.62, "PBE0-D3(BJ)": 2.4, "r²SCAN-D4": 2.32, "B2GP-PLYP-D3(BJ)": 2.55, "CCSD(T)": 2.45}, {"member": "e⁻ + SiH2Br → SiH2⁻ + Br", "ωB97M-V": 1.86, "PBE0-D3(BJ)": 1.99, "r²SCAN-D4": 2.02, "B2GP-PLYP-D3(BJ)": 2.02, "CCSD(T)": 1.86}, {"member": "e⁻ + SiH3Br → SiH3⁻ + Br", "ωB97M-V": 2.46, "PBE0-D3(BJ)": 2.54, "r²SCAN-D4": 2.56, "B2GP-PLYP-D3(BJ)": 2.62, "CCSD(T)": 2.5}], "agreement": {"margin": 0.05, "all methods": {"on_each_member's_sign": {"agree": 4, "disagree": 0}, "on_each_pair's_order": {"agree": 3, "disagree": 1, "too_close_to_tell": 2}}, "PBE0-D3(BJ) against ωB97M-V": {"on_each_member's_sign": {"agree": 4, "disagree": 0}, "on_each_pair's_order": {"agree": 3, "disagree": 1, "too_close_to_tell": 2}, "mean_difference": -0.025, "mean_absolute_difference_as_percent_of_the_mean_size": 5.5, "mean_absolute_difference_in_changes_between_members_as_percent_of_their_mean_size": 53.3}, "r²SCAN-D4 against ωB97M-V": {"on_each_member's_sign": {"agree": 4, "disagree": 0}, "on_each_pair's_order": {"agree": 3, "disagree": 1, "too_close_to_tell": 2}, "mean_difference": -0.0425, "mean_absolute_difference_as_percent_of_the_mean_size": 7.3, "mean_absolute_difference_in_changes_between_members_as_percent_of_their_mean_size": 70.3}, "B2GP-PLYP-D3(BJ) against ωB97M-V": {"on_each_member's_sign": {"agree": 4, "disagree": 0}, "on_each_pair's_order": {"agree": 4, "disagree": 1, "too_close_to_tell": 1}, "mean_difference": 0.0625, "mean_absolute_difference_as_percent_of_the_mean_size": 4.2, "mean_absolute_difference_in_changes_between_members_as_percent_of_their_mean_size": 37.1}, "CCSD(T) against ωB97M-V": {"on_each_member's_sign": {"agree": 4, "disagree": 0}, "on_each_pair's_order": {"agree": 4, "disagree": 0, "too_close_to_tell": 2}, "mean_difference": -0.08, "mean_absolute_difference_as_percent_of_the_mean_size": 4.3, "mean_absolute_difference_in_changes_between_members_as_percent_of_their_mean_size": 37.6}}}]}